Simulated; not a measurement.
{"formula": "KAu(IO3)4", "space_group": "C2", "property": "point defect", "of": {"defect": "K vacancy"}, "method": {"name": "HSE06 supercell at one k-point, with the atoms held where r²SCAN left them after a search in PBEsol, and corrected for its size", "program": "VASP 6.6.1, with our DFT code for the band gap and the permittivities, and pydefect 0.10.1 for the correction", "known_error": "This sort of defect wasn't checked systematically, but donors' levels deeper than 0.1 eV were 0.3 eV from measured ones on average, and anion vacancies' 0.5 eV; it binds localised holes less deeply than our study in r²SCAN, by up to 2 eV in the widest gaps."}, "notes": ["Charges from +3 to −1 were calculated, in a supercell of 72 atoms whose images lie 10.0 Å apart. There, at one mean-value k-point, away from Γ, VASP relaxed 13 defect structures with PBEsol, and then, with r²SCAN, the best at each charge that the defect held. A relaxation stops, often at its first step in the second functional, once it is predicted to gain under 4 meV more in the first or 8 meV in the second, and that gain is counted. One that runs out of steps may have up to 50 meV left. The size correction (after Kumagai and Oba) uses a static permittivity of 6.8 to 11.2 by axis.", "The remaining notes are on the crystal's structure and ground state.", "In our tests on compounds of Rh, Ir, Pd, Pt or Au with oxygen or a halogen, the gap in r²SCAN was typically 30 to 50% narrower than HSE06's, which may itself be too wide."], "caution": "Some of these results are doubtful; see the notes after them.", "values": {"host_band_gap_eV": 3.74, "stable_charges": [0, -1], "further_charges_may_be_stable": true, "transition_levels": [{"charges": "0/-1", "above_valence_band_eV": 0.9, "below_conduction_band_eV": 2.84}]}, "structure": {"cell": {"a": 13.477, "b": 5.485, "c": 8.373, "beta": 108.96}, "sites": [["K", "2a", 0, -0.008, 0], ["Au", "2b", 0, 0.8187, 0.5], ["I", "4c", 0.1533, 0.506, 0.3423], ["I", "4c", 0.1786, 0.5553, 0.8341], ["O", "4c", 0.0263, 0.4297, 0.1983], ["O", "4c", 0.1029, 0.8366, 0.7308], ["O", "4c", 0.1177, 0.82, 0.4043], ["O", "4c", 0.15, 0.3466, 0.5291], ["O", "4c", 0.1984, 0.1473, 0.1888], ["O", "4c", 0.1962, 0.6819, 0.0409]], "relaxed_in": "r²SCAN", "starting_structure": "a calculated one from the Materials Project"}, "ground_state": {"method": "r²SCAN", "program": "our DFT code", "energy_above_hull_meV_per_atom": 0, "magnetic_order": "none"}, "notes_on_the_results": {"notes": ["VASP then ran HSE06 on two of the defect's structures and on the perfect cell, with the atoms held. Those are the states that were stable in r²SCAN or might become so, and the hybrid hasn't tested any other charge. The valence-band top is the perfect cell's highest level, moved by r²SCAN's step from its k-point to the true top, and the gap of 3.7 eV is HSE06's by our DFT code. These values leave out spin–orbit coupling, which widens the ground state's gap by 0.02 eV.", "As the Fermi level rises through the gap, the defect's charge goes from 0 to −1. (0/−1) lies 0.90 eV above the valence-band top and 2.84 eV below the conduction-band bottom. No positive state was found to be stable in the gap (but no starting structure put a second hole into the first one's distortion).", "Counting from the valence-band top, the study from r²SCAN's energies, in the same gap, has (0/−1) at 1.24 eV. That study's energy at a charge of 0 isn't plain r²SCAN's, whose self-interaction tends to spread a carrier. The trapped hole's energy is taken from its orbital, as calculated in the same structure without that carrier.", "At a charge of −1, its 8 nearest O (at first 2.76 to 3.12 Å away) move about 0.05 Å outwards. At a charge of 0, with one unpaired electron and 90% of the atoms' spin on two O, its 8 nearest O (at first 2.76 to 3.12 Å away) move by up to 0.2 Å outwards.", "At a charge of 0, HSE06 leaves a force of 0.9 eV/Å, net of any in the perfect cell, on an atom, so that state might gain up to some tenths of an eV by relaxing. With self-interaction taken out, the study in r²SCAN traps a hole 1.24 eV from the valence-band top, at a charge of 0. Methods can differ by half an eV or more on such a carrier, even on one structure.", "HSE06 often makes so wide a gap too narrow, by a few tenths of an eV or, in the widest, by over 2 eV, so levels may lie further from one edge or both than is given, and one just inside the true gap may be missed.", "Another form of this crystal is 2 meV per atom lower, so this one may be unstable to a distortion that this supercell can't hold."]}, "run_times": {"this_property": ["Our DFT code, r²SCAN single point (18 atoms, 36 k-points): 22 s on 4 vCPUs (Intel Xeon).", "Our DFT code, HSE06 single point with band energies (18 atoms, 36 k-points, bands at 3 k-points): 4.1 min on 16 vCPUs (Intel Xeon).", "Our DFT code, r²SCAN single point with band energies (18 atoms, 72 k-points, bands at 4 k-points): 38 s on 4 vCPUs (Intel Xeon).", "Our DFT code, r²SCAN DFPT Γ-point phonons, permittivity and Born charges with their ground state (18 atoms, 50 k-points, further k-points of its own for the field's response): 96 s on 16 vCPUs (Intel Xeon).", "pydefect, finite-size charge corrections, 22 runs: 2 to 3 s each on 4 vCPUs, summing to 58 s.", "Its runs, timed or not, include those on the perfect crystal, and the semilocal search for the defect's structures."]}}